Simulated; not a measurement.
{"formula": "BaSn3S4", "space_group": "Cmcm", "property": "band gap", "method": {"name": "HSE06, without phonons or spin–orbit coupling, but for the values that name the coupling", "program": "dft"}, "notes": ["The change that spin–orbit coupling makes to the gap is from HSE06 made self-consistent with it.", "Coordinates of k are in the reciprocal axes of the conventional cell."], "values": {"band_gap_eV": 0.55, "gap_type": "direct", "valence_top_at": "zone-boundary point k = (1, 0, 0)", "conduction_bottom_at": "zone-boundary point k = (1, 0, 0)", "least_direct_gap_eV": 0.55, "band_gap_with_spin_orbit_eV": 0.57, "least_direct_gap_with_spin_orbit_eV": 0.57}, "structure": {"cell": {"a": 9.304, "b": 8.167, "c": 11.804}, "sites": [["Ba", "4c", 0, 0.1873, 0.25], ["Sn", "4c", 0, 0.7292, 0.25], ["Sn", "8e", 0.2989, 0, 0], ["S", "8f", 0, 0.2778, 0.5061], ["S", "8g", 0.1969, 0.5101, 0.25]], "relaxed_in": "r²SCAN+rVV10", "starting_structure": "a calculated one from the Open Quantum Materials Database"}, "ground_state": {"method": "r²SCAN+rVV10", "program": "dft", "energy_above_hull_meV_per_atom": 60, "band_gap_eV": 0.25, "band_gap_with_spin_orbit_eV": 0.29, "magnetic_order": "none"}, "notes_on_the_results": {"notes": ["The coupling changes the ground state's gap, and its direct gaps on average, by so little that the bands are taken not to be inverted by it.", "The remaining notes are on the crystal's structure and ground state.", "Another structure of this formula, one from the Materials Project in space group Pm, lies 17 meV per atom below the crystal."], "on_the_method": {"known_error": "In our tests on 27 semiconductors to which it gave under 1 eV, HSE06 missed the measured gap by 0.2 eV on average."}}, "run_times": {"this_property": ["HSE06 single point with band energies, 2 runs (16 atoms, 63 k-points): 32 s (bands at 4 k-points) and 39 s (bands at 5 k-points) on 32 vCPUs (AMD EPYC).", "HSE06 single point with band energies, 4 runs (16 atoms): from 21 s (8 k-points, bands at 4 k-points) to 53 s (32 k-points, bands at 4 k-points) on 16 vCPUs (AMD EPYC), summing to 2.4 min.", "HSE06+SOC single point with band energies, 2 runs (16 atoms, 32 k-points): 4.5 min (bands at 1 k-point) and 7.1 min (bands at 4 k-points) on 16 vCPUs (AMD EPYC).", "Together these used 4.4 vCPU-hours."]}}